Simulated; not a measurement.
{"formula": "CsMgCl3", "space_group": "P6_3/mmc", "property": "orbital make-up of the electronic states", "method": {"name": "r²SCAN+rVV10, with Löwdin's projections of the states", "program": "our DFT code", "known_error": "In our tests on 61 crystals, our DFT code and VASP agreed within 0.05 eV on a centre and 1 point on a share nine times in ten, but another choice of orbitals often changes a share by 10 to 60% of itself, and typically moves a centre by 0.1 eV, or by 0.3 for an early metal's d and 0.7 for a metal's p."}, "notes": ["Our DFT code projects the states on free atoms' orbitals, made orthogonal by Löwdin's method, and our own script averages over energy, so counts and shares are approximate.", "A shell's centre is the mean energy of the middle 80% of its filled states, over all its element's atoms, and its marks are the means around their 10% and 90% points. Its count includes its share of the bonds, so a formally empty shell has one too.", "Energies are from the valence-band top, and states are counted down to −17 eV. A shell may have gaps between its marks, so its centre is a mean and needn't be a level. Weight in a distant band can pull a mark far out, and the centre too.", "The shares of the highest filled and the lowest empty state are means over any states that are degenerate with them. Those within 0.3 eV can differ, since a flatter band nearby can outweigh that state.", "The empty d shell of Cs isn't projected on, so the other atoms' shares take in part of that weight.", "These states are calculated without spin–orbit coupling, which would split Cs 5p.", "The remaining notes are on the crystal's structure and ground state.", "The gap of a halide in r²SCAN+rVV10 is typically 25 to 35% too narrow, by our tests."], "caution": "Some of these results are doubtful; see the notes after them.", "structure": {"cell": {"a": 7.188, "c": 6.124}, "sites": [["Cs", "2c", "1/3", "2/3", 0.25], ["Mg", "2a", 0, 0, 0], ["Cl", "6h", 0.842, 0.684, 0.25]], "relaxed_in": "r²SCAN+rVV10", "starting_structure": "a calculated one from the Materials Project"}, "values": {"filled_shells": {"Cs 5p": {"electrons_per_atom": 6.0, "centre_eV": -5.84, "lower_mark_eV": -5.9, "upper_mark_eV": -5.5}, "Cl 3p": {"electrons_per_atom": 5.8, "centre_eV": -1.25, "lower_mark_eV": -2.7, "upper_mark_eV": -0.4}}, "shares_within_0.3_eV_of_the_valence_band_top_percent": {"Cl 3p": 99, "the rest": 1}, "shares_within_0.3_eV_of_the_conduction_band_bottom_percent": {"Cl 3p": 4, "the rest": 96}, "shares_of_the_highest_filled_state_percent": {"Cl 3p": 100}, "shares_of_the_lowest_empty_state_percent": {"Cl 3p": 2, "the rest": 98}}, "ground_state": {"method": "r²SCAN+rVV10", "program": "our DFT code", "energy_above_hull_meV_per_atom": 0, "magnetic_order": "none"}, "notes_on_the_results": {"notes": ["The highest energy at which Cs 5p holds most of the states is −5.70 eV, and the next band begins 2.20 eV above that.", "The rest of the states lies in shells that aren't named, such as most elements' outer s, or in no orbital, as between the atoms. At the conduction-band bottom it is so large that the named shells are a poor description. Most metals' empty p shells aren't projected on, so their neighbours' counts and shares take in part of that weight."]}, "run_times": {"this_property": ["Our DFT code, r²SCAN+rVV10 single point with density of states (10 atoms, 4×4×4 k-mesh, 9×9×9 k-mesh for the density of states): 10 s on 16 vCPUs (Intel Xeon)."]}}